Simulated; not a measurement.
{"formula": "CsRb2AuO", "space_group": "P4/mmm", "property": "relaxed structure and formation energy", "method": {"name": "r²SCAN+rVV10", "program": "our DFT code"}, "notes": ["A learned potential took the relaxation's first steps, and DFT finished it. No distortion of lower symmetry was looked for, except any that an order of spins or orbitals brings, so the crystal may be unstable against one.", "The values with spin–orbit coupling rest on a further run, with no atom moved. All the others leave it out. In our tests on six compounds, our DFT code and VASP differed by 0.01 eV per atom on average in the coupling's effect on the formation energy.", "The hull is built from a list of measured and predicted phases of these elements, in the same method. Most of those were relaxed by a learned potential and then loosely by DFT, which in a few left the potential's cell as it was.", "In our tests the cohesive energies of 22 transition metals missed by 0.4 eV per atom on average, and a compound carries its elements' errors in proportion.", "The formation energy is relative to bcc Cs, bcc Rb, fcc Au and O₂ molecules.", "Our list of phases has no other structure of this formula, so none was compared."], "caution": "Some of these results are doubtful; see the notes after them.", "structure": {"cell": {"a": 5.458, "c": 5.707}, "sites": [["Cs", "1a", 0, 0, 0], ["Rb", "2e", 0, 0.5, 0.5], ["Au", "1c", 0.5, 0.5, 0], ["O", "1b", 0, 0, 0.5]], "relaxed_in": "r²SCAN+rVV10", "before_relaxation": {"source": "a calculated one from the Alexandria database", "space_group": "P4/mmm", "cell": {"a": 5.627, "c": 5.893}, "sites": [["Cs", "1a", 0, 0, 0], ["Rb", "2e", 0, 0.5, 0.5], ["Au", "1c", 0.5, 0.5, 0], ["O", "1b", 0, 0, 0.5]]}}, "values": {"formation_energy_eV_per_atom": -0.753, "energy_above_hull_meV_per_atom": 56, "cohesive_energy_eV_per_atom": 2.57, "band_gap_eV": 0.0, "states_at_fermi_level_per_eV_per_atom": 0.14, "unenhanced_sommerfeld_coefficient_mJ_per_K2_per_mol_of_atoms": 0.34, "density_g_per_cm3": 5.05, "volume_Å3_per_atom": 34.0, "magnetic_order": "none", "formation_energy_with_spin_orbit_eV_per_atom": -0.727, "band_gap_with_spin_orbit_eV": 0.0, "states_at_fermi_level_with_spin_orbit_per_eV_per_atom": 0.16, "dimensions_of_bonding": 3, "is_polar": false, "nearest_neighbours_Å": {"Rb–O": 2.73, "Cs–O": 2.85, "Cs–Au": 3.86}, "neighbours": {"Cs": "2 O at 2.85 Å (180° apart) and 4 Au at 3.86 Å", "Rb": "2 O at 2.73 Å (180° apart), 4 Rb at 3.86 Å, 4 Cs at 3.95 Å and 4 Au at 3.95 Å", "Au": "4 Cs at 3.86 Å and 8 Rb at 3.95 Å [cuboctahedron]", "O": "4 Rb at 2.73 Å and 2 Cs at 2.85 Å [ORb₄Cs₂ octahedron]"}, "lowest_mixture_of_other_formulas": [{"formula": "Rb2O", "space_group": "Fm-3m", "share_of_atoms": 0.4, "formation_energy_eV_per_atom": -1.123, "structure_is_from": "the Materials Project"}, {"formula": "Cs3AuO", "space_group": "P6_3/mmc", "share_of_atoms": 0.333, "formation_energy_eV_per_atom": -0.871, "structure_is_from": "the Materials Project"}, {"formula": "RbAu", "space_group": "Cmcm", "share_of_atoms": 0.267, "formation_energy_eV_per_atom": -0.26, "structure_is_from": "Alexandria"}], "energy_above_that_mixture_meV_per_atom": 56}, "notes_on_the_results": {"notes": ["The states at the Fermi level are averaged over about 0.1 eV. Its bands overlap so little that this average may be what gives it most of them, so they and the Sommerfeld coefficient are only rough.", "The RbAu in the mixture lies 20 meV per atom below a measured form, which is in space group Pm-3m (COD 1517938).", "No moments survive from a start with parallel spins.", "It has no gap, as the valence and conduction bands overlap, by at least 0.11 eV.", "With spin–orbit coupling it has no gap, as the valence and conduction bands overlap by at least 0.14 eV. Without it there is none, as they overlap by at least 0.11 eV. The two overlaps come from different k-points, so a change in them needn't all be the coupling's.", "Its bands, in r²SCAN+rVV10, touch or overlap only slightly, and that functional can close a real gap."], "on_the_method": {"known_error": "On compounds with a large volume per atom in our tests, it missed measured formation enthalpies by 0.06 eV per atom and volumes by 1.7% on average. Its competing phases and elements may have used any of our builds. Put on one zero, their energies agreed within 0.13 meV per atom in nine of ten, but about one magnetic run in fifty ended in another state."}}, "run_times": {"relaxation_and_ground_state": ["The learned potential PET-MAD, first guess at the structure, which DFT may not use (5 atoms): 9 s on 4 vCPUs (AMD EPYC).", "Our DFT code, r²SCAN+rVV10 single point, 4 runs (5 atoms): from 7 s (192 k-points, light settings) to 11 s (192 k-points, spin-polarised, light settings) on 4 vCPUs (Intel Xeon), summing to 38 s.", "Our DFT code, r²SCAN+rVV10 relaxation (5 atoms, 250 k-points, 5 steps): 11 s on 4 vCPUs (Intel Xeon).", "Our DFT code, r²SCAN+rVV10 single point with band energies, 3 runs (5 atoms, 250 k-points): from 11 s (bands at 12 k-points) to 13 s (bands at 128 k-points) on 4 vCPUs (Intel Xeon), summing to 35 s.", "Our DFT code, r²SCAN+rVV10 single point with band energies (5 atoms, 250 k-points, bands at 410 k-points): 9 s on 16 vCPUs (Intel Xeon).", "Our DFT code, r²SCAN+rVV10 single point with density of states (5 atoms, 108 k-points, 864-point k-mesh for the density of states): 19 s on 4 vCPUs (Intel Xeon).", "Our DFT code, r²SCAN+rVV10+SOC single point with density of states (5 atoms, 108 k-points, 864-point k-mesh for the density of states): 37 s on 16 vCPUs (Intel Xeon).", "Our DFT code, r²SCAN+rVV10+SOC single point with band energies (5 atoms, 108 k-points, bands at 11 k-points): 16 s on 4 vCPUs (Intel Xeon).", "Together these used 21 vCPU-minutes."]}}